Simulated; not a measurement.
{"formula": "AgCd2GaS4", "space_group": "I-42m", "property": "point defect", "of": {"defect": "Ag vacancy"}, "method": {"name": "DD-RSH-CAM supercell at one k-point, with the atoms held where r²SCAN left them after a search in PBEsol, and corrected for its size", "program": "VASP 6.6.1, with our DFT code for the band gap and the permittivities, and pydefect 0.10.1 for the correction"}, "notes": ["Charges from +1 to −1 were calculated, in a supercell of 48 atoms whose images lie 10.7 Å apart. There, at one mean-value k-point, away from Γ, VASP relaxed eight defect structures with PBEsol, and then, with r²SCAN, the best at each charge that the defect held. A relaxation stops, often at its first step in the second functional, once it is predicted to gain under 4 meV more in the first or 8 meV in the second, and that gain is counted. One that runs out of steps may have up to 50 meV left. The size correction (after Kumagai and Oba) uses a static permittivity of 9.0 to 9.2 by axis.", "Only the nearest neighbours are listed, so longer bonds may be left out.", "The remaining notes are on the crystal's structure and ground state.", "r²SCAN puts Cu's and Ag's filled d levels too high, so such a compound's gap is typically 0.6 to 1.1 eV too narrow, and can close."], "caution": "Some of these results are doubtful; see the notes after them.", "values": {"host_band_gap_eV": 2.69, "stable_charges": [1, -1], "further_charges_may_be_stable": true, "transition_levels": [{"charges": "+1/-1", "above_valence_band_eV": 0.61, "below_conduction_band_eV": 2.08}]}, "structure": {"cell": {"a": 5.829, "c": 11.036}, "sites": [["Ag", "2a", 0, 0, 0], ["Cd", "4d", 0, 0.5, 0.25], ["Ga", "2b", 0, 0, 0.5], ["S", "8i", 0.2292, 0.2292, 0.3834]], "relaxed_in": "r²SCAN", "starting_structure": "a calculated one from the Alexandria database"}, "ground_state": {"method": "r²SCAN", "program": "our DFT code", "energy_above_hull_meV_per_atom": 1, "magnetic_order": "none"}, "notes_on_the_results": {"notes": ["VASP then ran DD-RSH-CAM on three of the defect's structures and on the perfect cell, with the atoms held. Those are the states that were stable in r²SCAN or might become so, and the hybrid hasn't tested any other charge. The valence-band top is the perfect cell's highest level, moved by r²SCAN's step from its k-point to the true top, and the gap of 2.7 eV is DD-RSH-CAM's by our DFT code. DD-RSH-CAM's share of exact exchange falls from 100% at short range to 17% at long range, which is the inverse of the crystal's electronic permittivity, and is half way between at 0.4 Å.", "As the Fermi level rises through the gap, the defect's charge goes from +1 to −1. (+1/−1) lies 0.61 eV above the valence-band top and 2.08 eV below the conduction-band bottom. It takes more than one electron at once (negative U), and there the charge 0 lies 0.24 eV higher.", "Counting from the valence-band top, the study from r²SCAN's energies, in HSE06's gap of 2.1 eV, has (0/−1) at 0.34 eV. That puts (0/−1) 1.76 eV below HSE06's conduction-band bottom. That study's energy at a charge of 0 isn't plain r²SCAN's, whose self-interaction tends to spread a carrier. The trapped hole's energy is taken from its orbital, as calculated in the same structure without that carrier.", "At a charge of −1, its 4 nearest S (at first 2.58 Å away) move about 0.05 Å inwards. At a charge of +1, one S atom nearby moves 1.0 Å, and then has 1 S at 2.11 Å and 1 Ga at 2.41 Å, while one other S atom moves 0.9 Å.", "With self-interaction taken out, the study in r²SCAN traps a hole 0.34 eV from the valence-band top, at a charge of 0. Methods can differ by half an eV or more on such a carrier, even on one structure.", "No starting structure put a second hole into the first one's distortion, so a state with two may lie lower than any here, which would deepen its level or add one.", "Another form of this crystal is 2 meV per atom lower, so this one may be unstable to a distortion that this supercell can't hold."], "on_the_method": {"known_error": "This sort of defect wasn't checked systematically, but donors' levels deeper than 0.1 eV were 0.4 eV from measured ones on average, and anion vacancies' 0.2 eV."}}, "run_times": {"this_property": ["Our DFT code, r²SCAN DFPT permittivity and Born charges with their ground state (8 atoms, 147 k-points, further k-points of its own for the field's response): 33 s on 16 vCPUs (AMD EPYC).", "Our DFT code, RPA@r²SCAN dielectric matrix at one q-point with its ground state (8 atoms, 4 k-points, 782 empty bands, 150 eV screening cutoff): 13 s on 16 vCPUs (AMD EPYC).", "Our DFT code, DD-RSH-CAM single point (8 atoms, 75 k-points): 47 s on 16 vCPUs (AMD EPYC).", "Our DFT code, DD-RSH-CAM's screened stand-in single point with band energies (8 atoms, 75 k-points, bands at 2 k-points): 51 s on 16 vCPUs (AMD EPYC).", "Our DFT code, r²SCAN single point (8 atoms, 75 k-points): 6 s on 4 vCPUs (AMD EPYC).", "Our DFT code, HSE06 single point with band energies (8 atoms, 75 k-points, bands at 2 k-points): 48 s on 16 vCPUs (AMD EPYC).", "Our DFT code, r²SCAN single point with band energies (8 atoms, 5×5×5 k-mesh, bands at 4 k-points): 8 s on 4 vCPUs (AMD EPYC).", "Our DFT code, r²SCAN DFPT Γ-point phonons, permittivity and Born charges with their ground state (8 atoms, 147 k-points, further k-points of its own for the field's response): 43 s on 16 vCPUs (AMD EPYC).", "pydefect, finite-size charge corrections, 15 runs: 2 to 3 s each on 4 vCPUs (AMD EPYC), summing to 33 s.", "Its runs, timed or not, include those on the perfect crystal, and the semilocal search for the defect's structures."]}}